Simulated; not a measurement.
{"fragment": "SiH2N(C(CH3)(NCH3))(CH3)", "formula": "SiC4H11N2", "face": "NiSi₂(111)", "about": "Part of a network of reactions for the thermal atomic layer deposition of NiSi2 on itself. The slab was cut from the crystal at rev-vdW-DF2's lattice (a = 5.437 Å), and is 10.9 Å thick, with its lowest 50% of atoms held and Si outermost. In rev-vdW-DF2 it had the lowest surface energy of 18 endings of 9 low-index faces that aren't polar, each in its smallest cell, at chemical potentials midway between those of the film's equilibria with its two neighbouring solids. In rev-vdW-DF2's tests of this slab with Cl, CO and an adatom, a finer k-mesh than the energies' moved an energy of adsorption by up to 0.02 eV (2.5%), a wider cell (where the site was the same) by 0.009 eV (1.1%), and more held layers by 0.01 eV (1.2%), where the percentages are of those energies' mean size.", "method": "Plane-wave PAW DFT. rev-vdW-DF2 made the structures and vibrations, from starts that learned potentials proposed, and r²SCAN+rVV10, optB88-vdW and RPBE are single points on those structures. optB88-vdW is close kin to rev-vdW-DF2, so their agreement shows little, and RPBE has no dispersion, so it binds large fragments too weakly. A star marks what is adsorbed. Each fragment is alone in its cell on a clean face, where a film that grows is crowded and rough. Energies are electronic, with no zero-point energy unless they say so. The slab is Ni36Si72, with its lowest 54 atoms held, in a cell of 1.15 nm² by 27.5 Å, with a dipole correction. Its k-mesh is 2×2 shifted for structures and 3×3 shifted for energies, which are extrapolated from a Gaussian smearing of 0.2 eV. Each energy had a search for lower electronic states. rev-vdW-DF2's also tested for a magnet, and the other methods have spin only where it found one. Free molecules and solids were relaxed in rev-vdW-DF2 too, in cells and meshes of their own, and each method has one cutoff for them and the slab. Atoms count as bonded within 1.22 times the sum of their covalent radii plus 0.1 Å, and hollows of different stacking aren't told apart. Wavenumbers are with the slab held still, so by the reduced mass the stretch of a bond to one of its atoms is too low, by up to about half where that atom is much the lighter.", "search": "The learned potential PET-MAD relaxed 112 starts, which were made by docking it at random sites. It then tried 96 changes to the lowest. Another learned potential relaxed 144 more starts. DFT relaxed 3 of the proposed structures.", "known_errors": ["Against 9 binding energies of H, O and small molecules on Ru, Rh and Ir, derived from measurements, the mean absolute error was 0.33 eV (29% of the mean size) in rev-vdW-DF2, 0.49 (43%) in r²SCAN+rVV10, 0.33 (29%) in optB88-vdW and 0.29 (25%) in RPBE. In rev-vdW-DF2, all of them were too strong. RPBE's error is mostly that of NH₃ and two alkanes, which it binds too weakly or not at all. In rev-vdW-DF2, 7 differences between them of over 0.2 eV (0.61 on average) were 25% off, and 100% had the right sign. So rev-vdW-DF2 missed our pass mark (0.2 eV and 25%, with differences under 50% off and 85% right in sign). Trends between faces are barely tested. No measured case had a halogen, a precursor or a large ligand, or was on Mo or a compound.", "A random 75 early fragments were searched again, about three times as hard and from another seed. In rev-vdW-DF2 that found a state over 0.1 eV lower (3% of a mean formation energy) in 6 of them, by at most 0.8 eV. The larger ones among them had had about 50 to 65 starts on PET-MAD, where later ones have 112."], "first_starts_that_became_something_else_on_PET-MAD": {"SiHN(C(CH3)(NCH3))(CH3)* + H*": 4, "Me-amd* + SiH2*": 3, "[CH3][N]1[SiH2]2[N]([CH3])[C]12[CH3]*": 1}, "formation_energy_eV": {"reaction": "4 CH4(g) + 2 NH3(g) + SiH4(g) → SiH2N(C(CH3)(NCH3))(CH3)* + 7.5 H2(g)", "rev-vdW-DF2": 2.66, "r²SCAN+rVV10": 3.05, "optB88-vdW": 2.52, "RPBE": 4.99, "range": "2.47 eV, 75% of their mean size (0.53 eV without RPBE)", "signs": "agree"}, "in_rev-vdW-DF2": {"bonded": "N to 1 Si; Si to 1 Si", "bonds_to_the_slab_Å": {"N5–Si(s)": [1.89], "Si16–Si(s)": [2.33]}, "own_bonds_Å": {"C1–N5": 1.48, "N5–C6": 1.35, "C6–C7": 1.5, "C6–N11": 1.34, "N11–C12": 1.47, "N11–Si16": 1.82, "Si16–H17": 1.5, "Si16–H18": 1.49}, "bader_charge_e": -0.29, "bader_charges_e": {"C1": 0.3, "N5": -1.35, "C6": 1.01, "C7": 0.01, "N11": -1.41, "C12": 0.31, "Si16": 1.85}, "work_function_eV": {"clean": 4.74, "with_it": 3.31}, "largest_move_of_a_slab_atom_Å": 0.12, "poses_and_their_eV_above_it_on_the_structures_mesh": [["N to 1 Si; Si to 1 Ni and 2 Si", 0.0], ["N to 1 Si; Si to 1 Si", 0.0], ["N to 1 Si; Si to 1 Si", 0.09]], "structure_Å": "C1 0.00 0.00 2.55; H2 -0.15 -1.08 2.38; H3 0.11 0.20 3.62; H4 0.94 0.29 2.05; N5 -1.07 0.84 1.98; C6 -2.20 0.97 2.71; C7 -2.72 -0.18 3.54; H8 -2.05 -1.04 3.50; H9 -2.89 0.11 4.59; H10 -3.69 -0.49 3.12; N11 -2.88 2.12 2.71; C12 -4.23 2.17 3.28; H13 -4.20 2.07 4.38; H14 -4.87 1.38 2.86; H15 -4.69 3.13 3.03; Si16 -2.20 3.71 2.14; H17 -2.71 4.63 3.22; H18 -0.73 3.53 2.27; Si(s) -1.00 0.95 0.10; Si(s) -2.84 4.22 -0.04"}, "run_times": ["a search for a fragment's poses with the learned potential PET-MAD (126 atoms): 1,285 s on 16 vCPUs (AMD EPYC).", "relaxations with a learned potential, and not DFT (126 atoms): 26 s on one shared H100.", "rev-vdW-DF2 relaxation of a slab, 4 runs (108 to 126 atoms): 33 to 671 s each on 16 vCPUs (AMD EPYC, Intel Xeon).", "rev-vdW-DF2 single point on a slab, with a search for lower electronic states, 4 runs (108 to 126 atoms): 26 to 748 s each on 16 vCPUs (AMD EPYC, Intel Xeon).", "r²SCAN+rVV10 single point on a slab, with a search for lower electronic states, 2 runs (108 to 126 atoms): 128 to 264 s each on 16 vCPUs (AMD EPYC, Intel Xeon).", "optB88-vdW single point on a slab, with a search for lower electronic states, 2 runs (108 to 126 atoms): 47 to 216 s each on 16 vCPUs (AMD EPYC, Intel Xeon).", "RPBE single point on a slab, with a search for lower electronic states, 2 runs (108 to 126 atoms): 45 s each on 16 vCPUs (AMD EPYC).", "rev-vdW-DF2 force constants of an adsorbate by finite differences in the DFT code, 3 runs (126 atoms): 515 to 673 s each on 16 vCPUs (AMD EPYC)."]}